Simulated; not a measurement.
{"formula": "YMg2Bi2", "space_group": "P-3m1", "property": "Bader charges", "method": {"name": "r²SCAN+rVV10, with Bader's analysis of the density", "program": "our DFT code", "known_error": "In our tests on over 100 crystals, our DFT code's and VASP's mean charges of an element differed by 0.01 e in the median, and by about 0.3 e at most, in perchlorates, where our DFT code's match a calculation with all the electrons."}, "notes": ["A Bader charge is not an oxidation state: in a salt it's usually smaller, and in an alloy it also counts how the atoms share the space.", "Our own script averages the atoms' charges, and gives any maximum of the density on a bond between two like atoms of a non-metal or metalloid to those atoms.", "Electrons between the atoms, as in an electride, count as an atom's unless the density has a maximum there.", "The values leave out spin–orbit coupling."], "structure": {"cell": {"a": 4.748, "c": 7.321}, "sites": [["Y", "1a", 0, 0, 0], ["Mg", "2d", "1/3", "2/3", 0.357], ["Bi", "2d", "1/3", "2/3", 0.7609]], "relaxed_in": "r²SCAN+rVV10", "starting_structure": "a calculated one from the Alexandria database"}, "values": {"mean_charges_e": {"Y": 1.56, "Mg": 1.52, "Bi": -2.3}, "mean_basin_volumes_Å3": {"Y": 19.5, "Mg": 7.9, "Bi": 53.8}}, "ground_state": {"method": "r²SCAN+rVV10", "program": "our DFT code", "energy_above_hull_meV_per_atom": 99, "magnetic_order": "none"}, "run_times": {"this_property": ["Our DFT code, r²SCAN+rVV10 single point with Bader charges (5 atoms, 756 k-points): 9 s on 4 vCPUs (AMD EPYC)."]}}